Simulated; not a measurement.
{"formula": "PbSbF7", "space_group": "P-1", "property": "Seebeck coefficient against doping and temperature", "of": {"carriers": "holes"}, "method": {"name": "Boltzmann equation at a constant relaxation time, on HSE06's bands with spin–orbit coupling, as our own script fitted them to its levels and r²SCAN's", "program": "The DFT code and BoltzTraP2 26.3.1", "known_error": "In our only tests with gaps over 1 eV in r²SCAN, on three oxides and TiCoSb, whose gaps reach 2.2 eV, it fell short of all 14 measured coefficients, typically by a third."}, "notes": ["BoltzTraP2 interpolated the bands from 323 k-points that symmetry leaves distinct, and misses further points near the edges by about 1 meV.", "Each mass is that of one parabolic band with as many holes and the same conductivity or Seebeck coefficient.", "The values without an axis are for grains of all orientations side by side. In so low a symmetry the axes are the conductivity's principal ones, which are found anew at each doping and temperature.", "While one sign of carrier conducts, the coefficient depends on how the relaxation time changes with energy, and not on its length. The second set of values has scattering in proportion to the density of states, which in doped crystals missed measurements by more, nearly always falling short, and sometimes had the wrong sign.", "Doping only moves the Fermi level in the static crystal's bands, which is crude at 10²¹ per cm³. Phonon drag and polarons are left out, and whether the crystal can be so doped or so heated isn't calculated.", "The remaining notes are on the crystal's structure and ground state.", "Without spin–orbit coupling, the gap in r²SCAN+rVV10 of a halide of Tl or Pb is typically about 10% too narrow."], "caution": "Some of these results are doubtful; see the notes after them.", "values": {"net_doping_per_cm3": [1e+18, 1e+19, 1e+20, 1e+21], "seebeck_coefficient_microvolt_per_K": {"300 K": [668, 470, 277, 108], "600 K": [765, 567, 370, 182], "900 K": [821, 623, 425, 233]}, "seebeck_coefficient_with_scattering_by_density_of_states_microvolt_per_K": {"300 K": [593, 396, 202, 40], "600 K": [735, 538, 344, 185], "900 K": [870, 673, 478, 307]}, "seebeck_coefficient_by_axis_microvolt_per_K": {"best conducting": {"300 K": [663, 465, 271, 94], "600 K": [758, 560, 365, 198], "900 K": [862, 664, 467, 280]}, "second": {"300 K": [675, 477, 284, 117], "600 K": [769, 570, 372, 158], "900 K": [764, 566, 367, 162]}, "third": {"300 K": [671, 473, 282, 140], "600 K": [777, 579, 382, 190], "900 K": [801, 603, 404, 203]}}, "conductivity_over_relaxation_time_1e18_per_ohm_m_s": {"300 K": [0.0058, 0.058, 0.56, 4.0], "600 K": [0.0032, 0.032, 0.32, 2.7], "900 K": [0.0025, 0.025, 0.25, 2.3]}, "conductivity_over_relaxation_time_by_axis_1e18_per_ohm_m_s": {"best conducting": {"300 K": [0.0092, 0.091, 0.88, 6.1], "600 K": [0.0047, 0.046, 0.46, 3.8], "900 K": [0.0039, 0.039, 0.39, 3.8]}, "second": {"300 K": [0.0063, 0.063, 0.6, 4.5], "600 K": [0.0038, 0.038, 0.37, 3.1], "900 K": [0.0025, 0.025, 0.25, 2.1]}, "third": {"300 K": [0.002, 0.02, 0.19, 1.4], "600 K": [0.0013, 0.013, 0.12, 1.1], "900 K": [0.00097, 0.0096, 0.096, 0.87]}}, "fermi_level_below_the_valence_band_top_eV": {"300 K": [-0.14, -0.08, -0.02, 0.06], "600 K": [-0.35, -0.23, -0.11, 0.02], "900 K": [-0.58, -0.4, -0.22, -0.03]}, "conductivity_mass_in_electron_masses": {"300 K": [4.8, 4.9, 5.1, 7.0], "600 K": [8.7, 8.7, 8.9, 11], "900 K": [11, 11, 11, 12]}, "seebeck_mass_in_electron_masses": {"300 K": [3.9, 3.9, 3.9, 3.9], "600 K": [4.1, 4.1, 4.1, 4.1], "900 K": [4.2, 4.2, 4.2, 4.3]}, "highest_power_factor_over_relaxation_time_1e10_W_per_m_K2_s": {"300 K": 5.7, "600 K": 8.8, "900 K": 12}, "doping_at_that_power_factor_per_cm3": {"300 K": 4e+20, "600 K": 1e+21, "900 K": 1e+21}, "seebeck_coefficient_at_that_power_factor_microvolt_per_K": {"300 K": 170, "600 K": 182, "900 K": 233}, "gap_of_these_bands_eV": 5.44}, "structure": {"cell": {"a": 4.682, "b": 7.351, "c": 7.562, "alpha": 106.57, "beta": 102.34, "gamma": 90.37}, "sites": [["Pb", "2i", 0.1668, 0.3529, 0.295], ["Sb", "2i", 0.352, 0.1832, 0.7824], ["F", "2i", 0.049, 0.0551, 0.8398], ["F", "2i", 0.1124, 0.1857, 0.5456], ["F", "2i", 0.2093, 0.4188, 0.8987], ["F", "2i", 0.2809, 0.5641, 0.5916], ["F", "2i", 0.3458, 0.6858, 0.2743], ["F", "2i", 0.4126, 0.8016, 0.976], ["F", "2i", 0.4838, 0.9458, 0.6688]], "relaxed_in": "r²SCAN+rVV10", "starting_structure": "a calculated one from the Materials Project"}, "ground_state": {"method": "r²SCAN+rVV10", "program": "dft", "energy_above_hull_meV_per_atom": 0, "magnetic_order": "none"}, "notes_on_the_results": {"notes": ["The bands are r²SCAN's, corrected by a fit to HSE06's own levels at 40 k-points. Near the edges the fit misses a point that is left out of it by about 1 meV, on average.", "The bands have a gap of 5.44 eV, against a gap of 4.55 eV in r²SCAN with spin–orbit coupling.", "Within 0.3 eV of their top, the valence bands have maxima at Γ (one valley), at the zone-boundary point k = (0.5, 0.5, −0.5) (one valley, 0.10 eV lower) and at the zone-boundary point k = (0.5, 0.5, −0.5) (one valley, 0.15 eV lower). Here k is in the reciprocal axes of the conventional cell. Valleys with a barrier of under 15 meV between them count as one.", "The highest power factor is sought among the dopings of 10¹⁷ to 10²¹ per cm³ that give the coefficient the carriers' own sign, and leave the Fermi level within 0.5 eV of the gap. At 600 and 900 K it is still rising at one of those limits."]}, "run_times": {"this_property": ["r²SCAN single point, 2 runs (18 atoms): 12 s (45 k-points) and 45 s (160 k-points) on 4 vCPUs (Intel Xeon).", "r²SCAN single point with band energies, 3 runs (18 atoms, 45 k-points): from 14 s (bands at 15 k-points) to 33 s (bands at 153 k-points) on 4 vCPUs (Intel Xeon), summing to 72 s.", "r²SCAN+SOC single point with band energies, 6 runs (18 atoms, 45 k-points): from 16 s (bands at 10 k-points) to 49 s (bands at 100 k-points) on 16 vCPUs (AMD EPYC), summing to 3.5 min.", "Gaussian-process model of a hybrid's correction to the bands, 3 runs: 1 s each on 4 vCPUs (Intel Xeon), summing to 3 s.", "HSE06+SOC single point with band energies, 2 runs (18 atoms, 16 k-points, light settings): 1.8 min (bands at 12 k-points) and 2.2 min (bands at 18 k-points) on 16 vCPUs (AMD EPYC).", "BoltzTraP2, band interpolation and Boltzmann transport (18 atoms, 4 bands, 323 irreducible k-points): 6 s on 4 vCPUs (Intel Xeon).", "BoltzTraP2, band interpolation and search for valleys (18 atoms, 4 bands, 323 irreducible k-points): 4 s on 4 vCPUs (Intel Xeon).", "Together these used 2.1 vCPU-hours."]}}